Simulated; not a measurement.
{"formula": "AlH2P3O10", "space_group": "P2_1/c", "property": "orbital make-up of the electronic states", "method": {"name": "r²SCAN, with Löwdin's projections of the states", "program": "our DFT code", "known_error": "In our tests on 61 crystals, our DFT code and VASP agreed within 0.05 eV on a centre and 1 point on a share nine times in ten, but another choice of orbitals often changes a share by 10 to 60% of itself, and typically moves a centre by 0.1 eV, or by 0.3 for an early metal's d and 0.7 for a metal's p."}, "notes": ["Our DFT code projects the states on free atoms' orbitals, made orthogonal by Löwdin's method, and our own script averages over energy, so counts and shares are approximate.", "A shell's centre is the mean energy of the middle 80% of its filled states, over all its element's atoms, and its marks are the means around their 10% and 90% points. Its count includes its share of the bonds, so a formally empty shell has one too.", "What a shell has below the lowest energy that is counted, as in the 2s bands of N, O and F, is left out, so its count can be short.", "Energies are from the valence-band top, and states are counted down to −12 eV. A shell may have gaps between its marks, so its centre is a mean and needn't be a level. Weight in a distant band can pull a mark far out, and the centre too.", "The shares of the highest filled and the lowest empty state are means over any states that are degenerate with them. Those within 0.3 eV can differ, since a flatter band nearby can outweigh that state.", "The remaining notes are on the crystal's structure and ground state.", "The gap in r²SCAN is typically 20 to 30% too narrow, by our tests."], "caution": "Some of these results are doubtful; see the notes after them.", "values": {"filled_shells": {"Al 3p": {"electrons_per_atom": 0.7, "centre_eV": -5.21, "lower_mark_eV": -7.3, "upper_mark_eV": -2.4}, "H 1s": {"electrons_per_atom": 0.4, "centre_eV": -7.3, "lower_mark_eV": -9.7, "upper_mark_eV": -3.9}, "P 3p": {"electrons_per_atom": 1.1, "centre_eV": -5.58, "lower_mark_eV": -9.2, "upper_mark_eV": -2.1}, "O 2p": {"electrons_per_atom": 5.0, "centre_eV": -2.95, "lower_mark_eV": -7.4, "upper_mark_eV": -0.5}}, "shares_within_0.3_eV_of_the_valence_band_top_percent": {"O 2p": 97, "P 3p": 1, "the rest": 2}, "shares_within_0.3_eV_of_the_conduction_band_bottom_percent": {"H 1s": 17, "O 2p": 6, "Al 3p": 2, "P 3p": 1, "the rest": 74}, "shares_of_the_highest_filled_state_percent": {"O 2p": 97, "the rest": 2}, "shares_of_the_lowest_empty_state_percent": {"H 1s": 18, "O 2p": 5, "the rest": 77}}, "structure": {"cell": {"a": 7.256, "b": 8.545, "c": 12.379, "beta": 113.17}, "sites": [["Al", "4e", 0.245, 0.0654, 0.2058], ["H", "4e", 0.2333, 0.1341, 0.4459], ["H", "4e", 0.2595, 0.6805, 0.8908], ["P", "4e", 0.1428, 0.1152, 0.7938], ["P", "4e", 0.2083, 0.6157, 0.4783], ["P", "4e", 0.3567, 0.1105, 0.6384], ["O", "4e", 0.0131, 0.1422, 0.0829], ["O", "4e", 0.0767, 0.5787, 0.7474], ["O", "4e", 0.1983, 0.2145, 0.3108], ["O", "4e", 0.2101, 0.0804, 0.5098], ["O", "4e", 0.2265, 0.0379, 0.7066], ["O", "4e", 0.2635, 0.0327, 0.9153], ["O", "4e", 0.2899, 0.5796, 0.6063], ["O", "4e", 0.3299, 0.7447, 0.9603], ["O", "4e", 0.394, 0.2197, 0.1703], ["O", "4e", 0.459, 0.5121, 0.8315]], "relaxed_in": "r²SCAN", "starting_structure": "a measured one from the Crystallography Open Database"}, "ground_state": {"method": "r²SCAN", "program": "our DFT code", "energy_above_hull_meV_per_atom": 0, "magnetic_order": "none"}, "notes_on_the_results": {"notes": ["The rest of the states lies in shells that aren't named, such as most elements' outer s, or in no orbital, as between the atoms. At the conduction-band bottom it is so large that the named shells are a poor description."]}, "run_times": {"this_property": ["Our DFT code, r²SCAN single point with density of states (64 atoms, 36 k-points, 280-point k-mesh for the density of states): 2.2 min on 16 vCPUs (AMD EPYC)."]}}